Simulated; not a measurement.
{"formula": "BaSnO3", "space_group": "Pm-3m", "property": "surface energy and band edges", "of": {"face": "(1 0 0)", "terminations": ["SnO2, with BaO at 2.07 Å beneath it as cut", "BaO, with SnO2 at 2.06 Å beneath it as cut"]}, "method": {"name": "r²SCAN on a slab, with HSE06 for the band edges that are marked so", "program": "dft", "known_error": "In our tests on ten faces, ionisation energies were on average 0.4 eV off in HSE06 and 0.8 in r²SCAN, and up to 1.1 and 1.7 too low (MgO), and seven faces' affinities 0.3 and 0.4 eV off on average, and up to 0.9 and 1.2; the surface energy is untested."}, "notes": ["The band edges are the crystal's own, and leave out the face's states in the gap, which either side may hold.", "The cut breaks 23.4 Ba–O (2.92 Å) and 5.9 Sn–O (2.07 Å) bonds per nm², for the two new faces together.", "The slab's two sides differ, so its energy and stress are their means, and any pair of numbers is in the order of the terminations.", "The slab is bare and stoichiometric. A learned potential (PET-OMat) chose its cut and starting positions, from which r²SCAN relaxed it, with its middle held. A reconstruction may have been missed.", "The values leave out spin–orbit coupling.", "The remaining notes are on the crystal's structure and ground state.", "The gap of an oxide of Zn, Cd, In or tetravalent Sn in r²SCAN is often half the real one."], "structure": {"cell": {"a": 4.131}, "sites": [["Ba", "1a", 0, 0, 0], ["Sn", "1b", 0.5, 0.5, 0.5], ["O", "3c", 0, 0.5, 0.5]], "relaxed_in": "r²SCAN", "starting_structure": "a calculated one from the Open Quantum Materials Database", "slab": {"atoms": 30, "thickness_A": 24.8, "surface_cell": {"a": 4.13, "b": 4.13, "gamma": 90.0}}}, "values": {"mean_surface_energy_J_per_m2": 1.21, "ionisation_energy_eV": [6.0, 4.0], "electron_affinity_eV": [4.44, 2.43], "ionisation_energy_hse06_eV": [6.58, 4.75], "electron_affinity_hse06_eV": [4.07, 2.24], "filled_surface_states_above_valence_top_eV": 0.3, "empty_surface_states_below_conduction_bottom_eV": 0.7, "mean_tensile_surface_stress_averaged_over_directions_N_per_m": 2.1, "outer_atoms_move_out_from_slab_middle_A": [{"Sn": -0.05, "O": -0.03}, {"Ba": -0.14, "O": -0.01}]}, "measured": ["Measured on BaSnO3 (Pm-3m): electron affinity 3.91 eV.", "Measured on BaSnO3 (Pm-3m): ionisation energy 7.01 eV."], "ground_state": {"method": "r²SCAN", "program": "dft", "energy_above_hull_meV_per_atom": 0, "magnetic_order": "none"}, "notes_on_the_results": {"notes": ["The remaining notes are on the crystal's structure and ground state.", "The crystal's relaxation began in space group Imma with 10 atoms in the primitive cell, and ended within 0.03 Å of the higher symmetry of space group Pm-3m."]}, "run_times": {"this_property": ["The learned potential PET-OMat, first guess at the structure, which DFT may not use (5 atoms): 10 s on 4 vCPUs (AMD EPYC).", "The learned potential PET-OMat, screening and relaxations of candidate slabs, 3 runs (at most 128 atoms): from 40 s (1 face) to 2.5 min (7 faces) on 16 vCPUs, summing to 4.2 min.", "r²SCAN single point, 9 runs: from 6 s (5 atoms, 150 k-points) to 51 s (30 atoms, 49 k-points, cell with vacuum) on 4 vCPUs, summing to 4.0 min.", "r²SCAN single point, 5 runs (cell with vacuum): from 14 s (60 atoms, 4 k-points) to 40 s (90 atoms, 9 k-points) on 16 vCPUs (AMD EPYC), summing to 1.9 min.", "r²SCAN relaxation in a fixed cell (20 atoms, 16 k-points, cell with vacuum, 5 steps): 27 s on 4 vCPUs (Intel Xeon).", "r²SCAN relaxation in a fixed cell, 5 runs (cell with vacuum): from 17 s (30 atoms, 36 k-points, 4 steps) to 54 s (90 atoms, 4 k-points, 6 steps) on 16 vCPUs (AMD EPYC), summing to 2.5 min.", "r²SCAN single point with band energies, 3 runs (cell with vacuum): from 19 s (30 atoms, 49 k-points, bands at 23 k-points) to 1.8 min (90 atoms, 9 k-points, bands at 14 k-points) on 16 vCPUs (AMD EPYC), summing to 3.1 min.", "r²SCAN single point with band energies, 2 runs (5 atoms, bands at 1 k-point): 5 s (5×5×5 k-mesh) and 6 s (128 k-points) on 4 vCPUs (Intel Xeon).", "HSE06 single point (5 atoms, 128 k-points): 4 s on 16 vCPUs (AMD EPYC).", "HSE06 single point, 3 runs (cell with vacuum): from 24 s (20 atoms, 16 k-points) to 90 s (60 atoms, 4 k-points) on 16 vCPUs (AMD EPYC), summing to 2.8 min.", "Together these used 4.2 vCPU-hours.", "These runs were for 3 cuts of its faces together."]}}